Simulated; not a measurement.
{"formula": "Zr2CSb", "space_group": "P6_3/mmc", "property": "electron–phonon coupling and superconductivity", "method": {"name": "Harmonic phonons and their coupling to the electrons by linear response in r²SCAN, without spin–orbit coupling, and then the isotropic Eliashberg equations, with an assumed μ* of 0.13, the conventional value (arXiv:cond-mat/9604124), which we take at the phonons' root mean square energy", "program": "dft", "known_error": "In our tests on 39 superconductors it gave 0.3 to 5.5 times the measured transition temperature, and typically 1.3 times, on 20 its λ was typically 1.5 times the value inferred from experiment, and a few metals that hardly superconduct, or don't, got transitions of up to 12 K."}, "notes": ["The mesh of phonons stands for a supercell 14 Å wide. The electrons' smearing of 0.4 eV, with which the phonons were calculated, can hide a weak charge-density wave. For the sums over the Fermi surface, the phonons and their coupling were interpolated onto a much denser mesh.", "Our own script gets the gap at 0 K, which is Δ and not 2Δ, from the isotropic transition by Mitrović's fit, the coherence length from that gap, and the penetration depth from λ and the plasma energy, as means over directions for a crystal without defects."], "caution": "Some of these results are doubtful; see the notes after them.", "values": {"electron_phonon_coupling_lambda": 0.58, "lambda_by_the_element_that_moves": {"Zr": 0.29, "C": 0.08, "Sb": 0.22}, "three_lowest_branches_share_of_lambda_percent": 29, "most_strongly_coupled_share_of_the_zone_that_gives_half_of_lambda_percent": 40, "superconducting_temperature_K": 2.5, "superconducting_temperature_at_other_mu_star_K": {"0.10": 3.7, "0.16": 1.5}, "superconducting_temperature_anisotropic_K": 2.6, "superconducting_temperature_by_mcmillans_formula_K": 2.9, "superconducting_temperature_by_allen_and_dynes_formula_K": 3.0, "superconducting_gap_meV": 0.38, "gap_spread_percent": 41, "london_penetration_depth_nm": 51, "coherence_length_nm": 200, "sommerfeld_coefficient_with_phonon_enhancement_mJ_per_K2_per_mol_of_formula_units": 7.3, "states_of_both_spins_at_fermi_level_per_eV_per_atom": 0.49, "plasma_energy_eV": 4.8, "root_mean_square_fermi_speed_1e6_m_per_s": 0.57, "coupling_weighted_logarithmic_mean_phonon_energy_meV": 17, "coupling_weighted_root_mean_square_phonon_energy_meV": 28, "lambda_times_mean_square_phonon_energy_meV2": 440, "phonon_energy_below_which_half_of_lambda_lies_meV": 17, "highest_phonon_energy_meV": 65}, "structure": {"cell": {"a": 3.459, "c": 13.926}, "sites": [["Zr", "4f", "1/3", "2/3", 0.5876], ["C", "2a", 0, 0, 0], ["Sb", "2c", "1/3", "2/3", 0.25]], "relaxed_in": "r²SCAN", "starting_structure": "a calculated one, made by putting other elements into a structure from the Materials Project or the Crystallography Open Database and relaxing it with the learned potential PET-OMat"}, "ground_state": {"method": "r²SCAN", "program": "dft", "energy_above_hull_meV_per_atom": 13, "magnetic_order": "none"}, "notes_on_the_results": {"notes": ["The anisotropic transition temperature is from equations that let the gap vary over the Fermi surface, and follow the density of states away from the Fermi level. At a quarter of that temperature, the middle 90% of the states at the Fermi level have gaps of 0.31 to 0.47 meV, a spread of 41% of their mean.", "With an eighth of the points on the mesh for the Fermi surface, λ comes out within 1%, and the transition within 0.1 K. The full mesh's density of states is within 3% of the converged one. The phonons' own mesh wasn't refined. At q = (0, 0, 0.5) and q = (0.5, 0, 0.5) in the reciprocal axes of the cell that is given, where a distortion would double the primitive cell, the phonons are merely interpolated, so an instability there could be missed."]}, "run_times": {"this_property": ["r²SCAN single point, 2 runs (8 atoms): 4 s (98 k-points) and 12 s (784 k-points) on 4 vCPUs.", "r²SCAN relaxation (8 atoms, 363 k-points, 4 steps): 8 s on 4 vCPUs (Intel Xeon 6975P-C).", "r²SCAN DFPT electron–phonon coupling with its ground state, Boltzmann resistivity and Eliashberg equations (8 atoms, 128 k-points, 16-point q-mesh, 3,456-point fine k- and q-mesh): 25 min on 16 vCPUs (Intel Xeon).", "Together these used 6.7 vCPU-hours."]}}